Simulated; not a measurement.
{"formula": "Fe8Al2Si", "space_group": "C2/m", "property": "orbital make-up of the electronic states", "method": {"name": "r²SCAN, with Löwdin's projections of the states", "program": "our DFT code", "known_error": "In our tests on 61 crystals, our DFT code and VASP agreed within 0.05 eV on a centre and 1 point on a share nine times in ten, but another choice of orbitals often changes a share by 10 to 60% of itself, and typically moves a centre by 0.1 eV, or by 0.3 for an early metal's d and 0.7 for a metal's p."}, "notes": ["Our DFT code projects the states on free atoms' orbitals, made orthogonal by Löwdin's method, and our own script averages over energy, so counts and shares are approximate.", "A shell's centre is the mean energy of the middle 80% of its filled states, over all its element's atoms, and its marks are the means around their 10% and 90% points. Its count includes its share of the bonds, so a formally empty shell has one too.", "Energies are from the Fermi level, and states are counted down to −12 eV, or −17 for Al 3p and Si 3p. A shell may have gaps between its marks, so its centre is a mean and needn't be a level. Weight in a distant band can pull a mark far out, and the centre too.", "Densities of states are of both spins, and are converged to about 5%, except beside narrow peaks and in dips. Those at the Fermi level are averaged over about 0.1 eV, so beside a steep edge they take in its tail.", "The rest of the states lies in shells that aren't named, such as most elements' outer s, or in no orbital, as between the atoms. Most metals' empty p shells aren't projected on, so their neighbours' counts and shares take in part of that weight.", "The remaining notes are on the crystal's structure and ground state.", "r²SCAN puts the magnetic metals Cr, Fe and Co too low in energy beside many of their compounds, so one that has been made can seem unstable, most of all where that element is among its competing phases.", "r²SCAN can give a metal moments that are too large, or that the real one lacks, and can choose the wrong order."], "structure": {"cell": {"a": 11.955, "b": 4.052, "c": 6.144, "beta": 117.67}, "sites": [["Fe", "4i", 0.0858, 0, 0.4488], ["Fe", "4i", 0.1803, 0, 0.8983], ["Fe", "4i", 0.3632, 0, 0.8289], ["Fe", "4i", 0.4638, 0, 0.2704], ["Al", "4i", 0.2807, 0, 0.3632], ["Si", "2a", 0, 0, 0]], "relaxed_in": "r²SCAN", "starting_structure": "a calculated one from the Alexandria database"}, "values": {"filled_shells": {"Fe 3d": {"electrons_per_atom": 6.8, "centre_eV": -2.62, "lower_mark_eV": -4.7, "upper_mark_eV": -0.9}, "Al 3p": {"electrons_per_atom": 2.6, "centre_eV": -3.96, "lower_mark_eV": -7.5, "upper_mark_eV": -1.2}, "Si 3p": {"electrons_per_atom": 3.2, "centre_eV": -4.58, "lower_mark_eV": -7.0, "upper_mark_eV": -1.4}}, "states_at_the_fermi_level_per_eV_per_atom": 0.58, "mean_states_per_eV_per_atom_in_ranges_from_the_fermi_level": {"−1.5 to 0 eV": 0.87, "−0.3 to 0 eV": 0.53, "0 to 0.3 eV": 0.6, "0 to 1.5 eV": 0.56}, "shares_at_the_fermi_level_percent": {"Fe 3d": 77, "Al 3p": 7, "Si 3p": 4, "the rest": 12}, "states_at_the_fermi_level_per_eV_per_atom_of_its_element": {"Fe 3d": 0.62, "Al 3p": 0.21, "Si 3p": 0.27}}, "ground_state": {"method": "r²SCAN", "program": "our DFT code", "energy_above_hull_meV_per_atom": 41, "magnetic_order": "ferromagnetic"}, "notes_on_the_results": {"notes": ["Within 1.5 eV of the Fermi level the density of states, per eV and atom and averaged over about 0.1 eV, is highest (1.57) at the lower end of that range. Within 1.5 eV of the Fermi level it is lowest (0.47) at +1.00 eV."]}, "run_times": {"this_property": ["Our DFT code, r²SCAN single point with density of states (11 atoms, 567 k-points, 3,468-point k-mesh for the density of states, spin-polarised): 2.0 min on 16 vCPUs (AMD EPYC)."]}}